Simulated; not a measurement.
{"formula": "LaZr3", "space_group": "P4/mmm", "property": "relaxed structure and formation energy", "method": {"name": "r²SCAN", "program": "dft", "known_error": "On alloys and other crystals with few anions or none in our tests, it missed measured formation enthalpies by 0.05 eV per atom and volumes by 1.5% on average. Its competing phases and elements may have used any of our builds. Put on one zero, their energies agreed within 0.13 meV per atom in nine of ten, but about one magnetic run in fifty ended in another state."}, "notes": ["A learned potential took the relaxation's first steps, and DFT finished it. No distortion of lower symmetry was looked for, except any that an order of spins or orbitals brings, so the crystal may be unstable against one.", "The hull is built from a list of measured and predicted phases of these elements, in the same method. Most of those were relaxed by a learned potential and then loosely by DFT, which in a few left the potential's cell as it was.", "In our tests the cohesive energies of 22 transition metals missed by 0.4 eV per atom on average, and a compound carries its elements' errors in proportion.", "The states at the Fermi level are averaged over about 0.1 eV.", "A label such as Zr1 counts that element's sites, in the structure's order."], "structure": {"cell": {"a": 3.238, "c": 9.984}, "sites": [["La", "1a", 0, 0, 0], ["Zr", "1b", 0, 0, 0.5], ["Zr", "2h", 0.5, 0.5, 0.2796]], "relaxed_in": "r²SCAN", "before_relaxation": {"source": "a calculated one from the Alexandria database", "space_group": "P4/mmm", "cell": {"a": 3.237, "c": 9.852}, "sites": [["La", "1a", 0, 0, 0], ["Zr", "1b", 0, 0, 0.5], ["Zr", "2h", 0.5, 0.5, 0.2763]]}}, "values": {"formation_energy_eV_per_atom": 0.132, "energy_above_hull_meV_per_atom": 132, "cohesive_energy_eV_per_atom": 5.12, "band_gap_eV": 0.0, "states_at_fermi_level_per_eV_per_atom": 1.29, "unenhanced_sommerfeld_coefficient_mJ_per_K2_per_mol_of_atoms": 3.04, "density_g_per_cm3": 6.54, "volume_Å3_per_atom": 26.17, "magnetic_order": "none", "dimensions_of_bonding": 3, "is_polar": false, "nearest_neighbours_Å": {"Zr–Zr": 3.18, "La–La": 3.24}, "neighbours": {"La": "4 La at 3.24 Å and 8 Zr at 3.61 Å [cuboctahedron]", "Zr1": "12 Zr (8 at 3.18 and 4 at 3.24 Å) [cuboctahedron]", "Zr2": "8 Zr (4 at 3.18 and 4 at 3.24 Å) and 4 La at 3.61 Å [cuboctahedron]"}, "lowest_mixture_of_other_formulas": [{"formula": "Zr", "share_of_atoms": 0.75}, {"formula": "La", "share_of_atoms": 0.25}], "energy_above_that_mixture_meV_per_atom": 132}, "notes_on_the_results": {"notes": ["The formation energy is relative to double hcp La and ω-Zr (lower in r²SCAN than its usual form).", "Another structure of this formula, one built by analogy with a form of TmZr₃, in space group P6_3/mmc, lies 37 meV per atom above the crystal.", "No lower state came from starting with parallel or opposed spins."]}, "run_times": {"relaxation_and_ground_state": ["The learned potential PET-MAD, first guess at the structure, which DFT may not use (4 atoms): 11 s on 4 vCPUs (AMD EPYC).", "r²SCAN single point, 17 runs: from 3 s (4 atoms, 384 k-points, light settings) to 64 s (8 atoms, 200 k-points, spin-polarised, light settings) on 4 vCPUs, summing to 3.5 min.", "r²SCAN relaxation (4 atoms, 384 k-points, 5 steps): 11 s on 4 vCPUs (AMD EPYC).", "r²SCAN relaxation (4 atoms, 2,048 k-points, 5 steps): 14 s on 16 vCPUs (AMD EPYC).", "r²SCAN single point with band energies (4 atoms, 432 k-points, bands at 205 k-points): 8 s on 4 vCPUs (AMD EPYC).", "Together these used 20 vCPU-minutes."]}}